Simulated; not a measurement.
{"formula": "Sr5Au2Ge2", "space_group": "Cmce", "property": "Bader charges", "method": {"name": "r²SCAN, with Bader's analysis of the density", "program": "our DFT code", "known_error": "In our tests on over 100 crystals, our DFT code's and VASP's mean charges of an element differed by 0.01 e in the median, and by about 0.3 e at most, in perchlorates, where our DFT code's match a calculation with all the electrons."}, "notes": ["A Bader charge is not an oxidation state: in a salt it's usually smaller, and in an alloy it also counts how the atoms share the space.", "Our own script averages the atoms' charges, and gives any maximum of the density on a bond between two like atoms of a non-metal or metalloid to those atoms.", "Electrons between the atoms, as in an electride, count as an atom's unless the density has a maximum there.", "The values leave out spin–orbit coupling."], "values": {"mean_charges_e": {"Sr": 1.32, "Au": -1.54, "Ge": -1.77}, "mean_basin_volumes_Å3": {"Sr": 21.6, "Au": 45.1, "Ge": 41.0}}, "structure": {"cell": {"a": 16.502, "b": 8.198, "c": 8.282}, "sites": [["Sr", "4a", 0, 0, 0], ["Sr", "16g", 0.1373, 0.1729, 0.3289], ["Au", "8d", 0.2049, 0, 0], ["Ge", "8f", 0, 0.1135, 0.6128]], "relaxed_in": "r²SCAN", "starting_structure": "a calculated one from the Alexandria database"}, "ground_state": {"method": "r²SCAN", "program": "our DFT code", "energy_above_hull_meV_per_atom": 59, "magnetic_order": "none"}, "run_times": {"this_property": ["Our DFT code, r²SCAN single point with Bader charges (18 atoms, 144 k-points): 22 s on 16 vCPUs (AMD EPYC)."]}}